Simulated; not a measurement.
{"formula": "Ti3NbO8", "space_group": "Cmc2_1", "property": "band gap", "method": {"name": "HSE06, without phonons or spin–orbit coupling", "program": "dft", "known_error": "We have no test on such magnets, and in our tests on 44 magnetic insulators of 3d metals HSE06 missed the measured gap by 0.7 eV on average."}, "notes": ["HSE06's band edges were sought on its k-mesh, at points where the ground state's bands lie at or near their edges, and where its own levels pointed to a narrower gap. So a place that symmetry doesn't fix is usually taken from those bands, and is only rough.", "Coordinates of k are in the reciprocal axes of the conventional cell.", "The remaining notes are on the crystal's structure and ground state.", "r²SCAN+U can choose the wrong magnetic order, or give one to a crystal that really has none."], "caution": "The crystal's structure or ground state is in some doubt; see the notes after the results.", "values": {"band_gap_eV": 0.96, "gap_type": "indirect", "valence_top_at": "near k = (0.33, 1, 0.49)", "conduction_bottom_at": "Γ", "least_direct_gap_eV": 1.11, "least_direct_gap_at": "near k = (0.33, 1, 0.49)", "sizes_of_the_largest_moments_within_atomic_spheres_μB": {"Ti": 0.29}}, "structure": {"cell": {"a": 5.932, "b": 10.398, "c": 9.249}, "sites": [["Ti", "4a", 0, 0.1716, 0], ["Ti", "8b", 0.2386, 0.4224, 0.0013], ["Nb", "4a", 0, 0.3232, 0.2812], ["O", "4a", 0, 0.0062, 0.0927], ["O", "4a", 0, 0.1678, 0.388], ["O", "4a", 0, 0.3319, 0.8919], ["O", "4a", 0, 0.4764, 0.131], ["O", "8b", 0.2153, 0.2639, 0.1238], ["O", "8b", 0.2414, 0.4104, 0.3891]], "relaxed_in": "r²SCAN+U (U = 1.4 eV on Ti)", "starting_structure": "a calculated one from the Alexandria database"}, "ground_state": {"method": "r²SCAN+U", "program": "dft", "energy_above_hull_meV_per_atom": 103, "band_gap_eV": 0.49, "magnetic_order": "antiferromagnetic", "kind_of_order_is_decided_in_this_method": false}, "notes_on_the_results": {"notes": ["The remaining notes are on the crystal's structure and ground state.", "The crystal's relaxation began in space group P6_3mc with 24 atoms in the primitive cell, and didn't keep that symmetry.", "Another structure of this formula, one from the Materials Project in space group C2/m, lies 95 meV per atom below the crystal.", "The magnetic order is undecided, since the lowest states are too close to rank with confidence.", "The gap depends on the order: in r²SCAN+U and on the same k-points, another state, with a net moment of 1.0 μB per formula unit, has a gap that is 0.21 eV narrower."]}, "run_times": {"this_property": ["HSE06 single point with band energies (24 atoms, 32 k-points, bands at 2 k-points, spin-polarised): 87 s on 16 vCPUs (Intel Xeon).", "PBEsol+U single point (24 atoms, 16 k-points, spin-polarised): 29 s on 4 vCPUs (Intel Xeon).", "HSE06 single point (24 atoms, 32 k-points, spin-polarised): 70 s on 16 vCPUs (Intel Xeon).", "Together these used 44 vCPU-minutes."]}}